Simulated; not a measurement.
{"formula": "EuGd2BeO5", "space_group": "P2_1/c", "property": "Mössbauer parameters", "of": {"nucleus": "155Gd"}, "method": {"name": "r²SCAN", "program": "dft", "known_error": "In our tests its isomer shifts missed 17 measured ones by 0.02 mm/s on average, of a range of 0.7."}, "notes": ["The parameters are for atoms at rest. Velocities are for the γ ray of 86.5 keV. The coupling is eQVzz, for the ground level's tabulated quadrupole moment Q of +1270 mb (Stone, IAEA, INDC(NDS)-0833, 2021). A site's number counts its element's sites in the structure's order.", "The isomer shift is against a source in SmPd₃, from the density at the nucleus by a straight line that is fitted to the measured shifts of 17 sites. Thirteen of those sites are in closely related silicides, and none is in an oxide. In our tests on three metals, Vzz was 0.4 to 1.6 times the measured one.", "Spin–orbit coupling is left out, which can move the gradients at and beside Eu and Gd. In our tests it moved some heavy elements' by next to nothing, and Bi's in Bi₂Se₃ by over half.", "The gradients are those of the magnetic state, whose order, uneven filling of the orbitals or slight distortion can give a site a gradient or an asymmetry that the structure's symmetry forbids.", "Where the asymmetry is near 1, the signs and Vzz's axis say little.", "The remaining notes are on the crystal's structure and ground state.", "r²SCAN can make the volume of a compound of divalent Eu 5% too small.", "r²SCAN puts europium's filled 4f states too high, so the real gap may be much wider than r²SCAN's.", "r²SCAN can choose the wrong magnetic order, or give one to a crystal that really has none."], "caution": "The crystal's structure or ground state is in some doubt; see the notes after the results.", "values": {"sites": {"Gd1": {"isomer_shift_mm_per_s": 0.55, "quadrupole_coupling_mm_per_s": -5.02, "Vzz_1e21_V_per_m2": -11.4, "asymmetry": 0.76, "Vzz_axis": "at 22° to its shortest bond (to O)"}, "Gd2": {"isomer_shift_mm_per_s": 0.57, "quadrupole_coupling_mm_per_s": 4.87, "Vzz_1e21_V_per_m2": 11.1, "asymmetry": 0.84, "Vzz_axis": "at 54° to its shortest bond (to O)"}}, "mean_isomer_shift_mm_per_s": 0.56}, "structure": {"cell": {"a": 7.126, "b": 6.475, "c": 9.395, "beta": 90.44}, "sites": [["Eu", "4e", 0.0203, 0.0821, 0.3277], ["Gd", "4e", 0.2507, 0.5953, 0.4775], ["Gd", "4e", 0.4774, 0.083, 0.3236], ["Be", "4e", 0.2549, 0.1926, 0.5996], ["O", "4e", 0.0592, 0.1938, 0.0657], ["O", "4e", 0.269, 0.1325, 0.7747], ["O", "4e", 0.2745, 0.6658, 0.7208], ["O", "4e", 0.2707, 0.522, 0.0092], ["O", "4e", 0.4431, 0.181, 0.0687]], "relaxed_in": "r²SCAN", "starting_structure": "a measured one from the Crystallography Open Database"}, "ground_state": {"method": "r²SCAN", "program": "dft", "energy_above_hull_meV_per_atom": 0, "magnetic_order": "ferrimagnetic", "kind_of_order_is_decided_in_this_method": false}, "notes_on_the_results": {"notes": ["No hyperfine field is given, since in our tests at Eu and Gd its contact part was 3 to 8 times the whole measured field.", "The remaining notes are on the crystal's structure and ground state.", "The magnetic order is undecided, since the lowest states are too close to rank with confidence."]}, "run_times": {"this_property": ["r²SCAN single point with electric field gradients (36 atoms, 96 k-points, spin-polarised): 2.5 min on 16 vCPUs (AMD EPYC)."]}}